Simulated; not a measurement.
{"series": "The hops that limit the travel of guests with a vacancy of Ta in WC-type TaN", "what_changes": "the guest", "about": "These values are gathered from the members' own records, and the series may have further members that aren't given here. A pair of members is compared in the methods that have both. The methods disagree on it if two put it in opposite orders, each by more than any stated margin, and it's otherwise too close to tell if one is within that margin. Signs are counted likewise. A percentage is null where the mean size is within the margin. Agreement between methods doesn't show that they're right.", "quantities": [{"quantity": "the migration volume, in Å³", "methods_and_checks": ["Plane-wave PAW DFT, from supercells' stresses, with each method on its own lattice. This kind missed its check against measurements. The main methods missed five measured migration volumes, all small and four of them in metals, by 93% of their mean size on average, and one in its sign. PBEsol came within 15% on average of ten activation volumes of diffusion in Cu, Ag, Au and Al, but those are mostly the vacancy's formation. Five interstitials' anisotropies at rest in bcc metals came within 4% on average, though four were measured only as one range. No compound or saddle's anisotropy was checked. The k-mesh suits the barrier and the migration volume, in which its error mostly cancels, but is coarse for each state's own relaxation volume and dipole. "], "members": [{"member": "Ag on a site of Ta paired with a vacancy of Ta", "note": "The atom that moves most is Ta.", "PBEsol": 0.6, "r²SCAN": 0.8, "RPBE": 0.5}, {"member": "Au on a site of Ta paired with a vacancy of Ta", "note": "The atom that moves most is Ta.", "PBEsol": 1.0, "r²SCAN": 1.3, "RPBE": 1.1}, {"member": "Co on a site of Ta paired with a vacancy of Ta", "note": "The atom that moves most is Ta.", "PBEsol": 3.3, "r²SCAN": 3.8, "RPBE": 3.8}, {"member": "Cr on a site of Ta paired with a vacancy of Ta", "note": "The atom that moves most is Ta.", "PBEsol": 3.2, "r²SCAN": 3.5, "RPBE": 3.4}, {"member": "Ga on a site of Ta paired with a vacancy of Ta", "note": "The atom that moves most is Ta.", "PBEsol": 3.8, "r²SCAN": 4.1, "RPBE": 4.2}, {"member": "Ge on a site of Ta paired with a vacancy of Ta", "note": "The atom that moves most is Ta.", "PBEsol": 3.4, "r²SCAN": 3.8, "RPBE": 3.9}, {"member": "In on a site of Ta paired with a vacancy of Ta", "note": "The atom that moves most is Ta.", "PBEsol": 1.6, "r²SCAN": 1.7, "RPBE": 2.0}, {"member": "Mg on a site of Ta paired with a vacancy of Ta", "note": "The atom that moves most is Ta.", "PBEsol": 0.1, "r²SCAN": 0.2, "RPBE": 0.1}, {"member": "Mn on a site of Ta paired with a vacancy of Ta", "note": "The atom that moves most is Ta.", "PBEsol": 2.9, "r²SCAN": 3.1, "RPBE": 3.2}, {"member": "Mo on a site of Ta paired with a vacancy of Ta", "note": "The atom that moves most is Mo.", "PBEsol": 4.6, "r²SCAN": 5.0, "RPBE": 5.5}, {"member": "Ni on a site of Ta paired with a vacancy of Ta", "note": "The atom that moves most is Ta.", "PBEsol": 1.3, "r²SCAN": 1.4, "RPBE": 1.7}, {"member": "Pd on a site of Ta paired with a vacancy of Ta", "note": "The atom that moves most is Ta.", "PBEsol": 3.0, "r²SCAN": 3.1, "RPBE": 3.3}, {"member": "Pt on a site of Ta paired with a vacancy of Ta", "note": "The atom that moves most is Ta.", "PBEsol": 2.7, "r²SCAN": 2.8, "RPBE": 3.1}, {"member": "Re on a site of Ta paired with a vacancy of Ta", "note": "The atom that moves most is Re.", "PBEsol": 5.7, "r²SCAN": 5.9, "RPBE": 6.3}, {"member": "Si on a site of Ta paired with a vacancy of Ta", "note": "The atom that moves most is Ta.", "PBEsol": 3.6, "r²SCAN": 3.9, "RPBE": 4.5}, {"member": "Sn on a site of Ta paired with a vacancy of Ta", "note": "The atom that moves most is Ta.", "PBEsol": 2.6, "r²SCAN": 2.6, "RPBE": 3.0}, {"member": "Ti on a site of Ta paired with a vacancy of Ta", "note": "The atom that moves most is Ta.", "PBEsol": 2.8, "r²SCAN": 2.9, "RPBE": 3.2}, {"member": "W on a site of Ta paired with a vacancy of Ta", "note": "The atom that moves most is Ta.", "PBEsol": 3.1, "r²SCAN": 3.2, "RPBE": 3.6}, {"member": "Zn on a site of Ta paired with a vacancy of Ta", "note": "The atom that moves most is Ta.", "PBEsol": 3.0, "r²SCAN": 3.0, "RPBE": 3.3}, {"member": "Zr on a site of Ta paired with a vacancy of Ta", "note": "The atom that moves most is Ta.", "PBEsol": 3.0, "r²SCAN": 3.1, "RPBE": 3.4}, {"member": "vanadium on a site of Ta paired with a vacancy of Ta", "note": "The atom that moves most is Ta.", "PBEsol": 3.0, "r²SCAN": 3.3, "RPBE": 3.4}], "agreement": {"margin": 0.7, "all methods": {"on_each_member's_sign": {"agree": 19, "disagree": 0, "too_close_to_tell": 2}, "on_each_pair's_order": {"agree": 125, "disagree": 0, "too_close_to_tell": 85}}, "r²SCAN against PBEsol": {"on_each_member's_sign": {"agree": 19, "disagree": 0, "too_close_to_tell": 2}, "on_each_pair's_order": {"agree": 125, "disagree": 0, "too_close_to_tell": 85}, "mean_difference": 0.2, "mean_absolute_difference_as_percent_of_the_mean_size": 7.2, "mean_absolute_difference_in_changes_between_members_as_percent_of_their_mean_size": 11.0}, "RPBE against PBEsol": {"on_each_member's_sign": {"agree": 19, "disagree": 0, "too_close_to_tell": 2}, "on_each_pair's_order": {"agree": 125, "disagree": 0, "too_close_to_tell": 85}, "mean_difference": 0.39, "mean_absolute_difference_as_percent_of_the_mean_size": 14.4, "mean_absolute_difference_in_changes_between_members_as_percent_of_their_mean_size": 18.1}}}]}